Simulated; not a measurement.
{"formula": "LaNbO3(TeO3)", "space_group": "P-1", "property": "Seebeck coefficient against doping and temperature", "of": {"carriers": "electrons"}, "method": {"name": "Boltzmann equation at a constant relaxation time, on HSE06's bands with spin–orbit coupling, as our own script fitted them to its levels and r²SCAN's", "program": "The DFT code and BoltzTraP2 26.3.1", "known_error": "In our only tests with gaps over 1 eV in r²SCAN, on three oxides and TiCoSb, whose gaps reach 2.2 eV, it fell short of all 14 measured coefficients, typically by a third. Our checks add no k-points between the lines that a note describes, so a value can occasionally be off by several times what they show, above all where many bands cross near an edge, as in a supercell."}, "notes": ["Each mass is that of one parabolic band with as many electrons and the same conductivity or Seebeck coefficient.", "The values without an axis are for grains of all orientations side by side. In so low a symmetry the axes are the conductivity's principal ones, which are found anew at each doping and temperature.", "While one sign of carrier conducts, the coefficient depends on how the relaxation time changes with energy, and not on its length. The second set of values has scattering in proportion to the density of states, which in doped crystals missed measurements by more, nearly always falling short, and sometimes had the wrong sign.", "Doping only moves the Fermi level in the static crystal's bands, which is crude at 10²¹ per cm³. Phonon drag and polarons are left out, and whether the crystal can be so doped or so heated isn't calculated.", "The remaining notes are on the crystal's structure and ground state.", "In a wide-gap oxide of Ti, V, Nb, Ta, Mo or W, the gap in r²SCAN is typically 0 to 15% below the measured edge of absorption, by our tests."], "caution": "Some of these results are doubtful; see the notes after them.", "values": {"net_doping_per_cm3": [1e+18, 1e+19, 1e+20, 1e+21], "seebeck_coefficient_microvolt_per_K": {"300 K": [-708, -509, -311, -108], "600 K": [-758, -559, -360, -161], "900 K": [-793, -594, -396, -198]}, "seebeck_coefficient_with_scattering_by_density_of_states_microvolt_per_K": {"300 K": [-694, -495, -297, -105], "600 K": [-750, -551, -353, -154], "900 K": [-787, -588, -390, -192]}, "seebeck_coefficient_by_axis_microvolt_per_K": {"best conducting": {"300 K": [-700, -502, -304, -106], "600 K": [-757, -559, -360, -163], "900 K": [-796, -597, -399, -202]}, "second": {"300 K": [-724, -526, -326, -116], "600 K": [-757, -559, -360, -156], "900 K": [-787, -588, -390, -193]}, "third": {"300 K": [-707, -509, -310, -105], "600 K": [-759, -560, -362, -164], "900 K": [-793, -595, -396, -195]}}, "conductivity_over_relaxation_time_1e18_per_ohm_m_s": {"300 K": [0.0053, 0.053, 0.52, 4.2], "600 K": [0.0032, 0.032, 0.32, 2.7], "900 K": [0.0023, 0.023, 0.23, 2.0]}, "conductivity_over_relaxation_time_by_axis_1e18_per_ohm_m_s": {"best conducting": {"300 K": [0.0086, 0.086, 0.84, 6.4], "600 K": [0.0051, 0.051, 0.5, 4.3], "900 K": [0.0036, 0.036, 0.36, 3.2]}, "second": {"300 K": [0.004, 0.04, 0.4, 3.4], "600 K": [0.0026, 0.026, 0.26, 2.2], "900 K": [0.0018, 0.018, 0.18, 1.6]}, "third": {"300 K": [0.0034, 0.034, 0.33, 2.6], "600 K": [0.002, 0.02, 0.2, 1.7], "900 K": [0.0015, 0.015, 0.14, 1.3]}}, "fermi_level_above_the_conduction_band_bottom_eV": {"300 K": [-0.17, -0.11, -0.05, 0.03], "600 K": [-0.38, -0.26, -0.14, -0.01], "900 K": [-0.61, -0.43, -0.25, -0.06]}, "conductivity_mass_in_electron_masses": {"300 K": [5.3, 5.3, 5.4, 6.8], "600 K": [8.7, 8.7, 8.9, 10], "900 K": [12, 12, 12, 14]}, "seebeck_mass_in_electron_masses": {"300 K": [5.3, 5.3, 5.1, 4.0], "600 K": [3.9, 3.9, 3.8, 3.4], "900 K": [3.4, 3.4, 3.4, 3.2]}, "highest_power_factor_over_relaxation_time_1e10_W_per_m_K2_s": {"300 K": 7.0, "600 K": 7.4, "900 K": 8.0}, "doping_at_that_power_factor_per_cm3": {"300 K": 4e+20, "600 K": 7e+20, "900 K": 1e+21}, "seebeck_coefficient_at_that_power_factor_microvolt_per_K": {"300 K": -197, "600 K": -194, "900 K": -198}, "gap_of_these_bands_eV": 4.81}, "structure": {"cell": {"a": 6.81, "b": 7.438, "c": 10.794, "alpha": 79.72, "beta": 76.99, "gamma": 89.75}, "sites": [["La", "2i", 0.1713, 0.2158, 0.1546], ["La", "2i", 0.2608, 0.3601, 0.495], ["Nb", "2i", 0.315, 0.0445, 0.8027], ["Nb", "2i", 0.3261, 0.5402, 0.8003], ["Te", "2i", 0.1696, 0.7012, 0.2003], ["Te", "2i", 0.236, 0.87, 0.4977], ["O", "2i", 0.0004, 0.101, 0.7874], ["O", "2i", 0.0072, 0.4804, 0.8195], ["O", "2i", 0.0319, 0.1787, 0.4043], ["O", "2i", 0.1058, 0.6269, 0.3837], ["O", "2i", 0.2131, 0.7848, 0.8179], ["O", "2i", 0.2493, 0.0663, 0.969], ["O", "2i", 0.3177, 0.4459, 0.9643], ["O", "2i", 0.3185, 0.0419, 0.5895], ["O", "2i", 0.3486, 0.6509, 0.5731], ["O", "2i", 0.3564, 0.3149, 0.7193], ["O", "2i", 0.3956, 0.3897, 0.2583], ["O", "2i", 0.4156, 1.0019, 0.2193]], "relaxed_in": "r²SCAN", "starting_structure": "a measured one from the Crystallography Open Database"}, "ground_state": {"method": "r²SCAN", "program": "dft", "energy_above_hull_meV_per_atom": 0, "magnetic_order": "none"}, "notes_on_the_results": {"notes": ["The electrons are so heavy that they may hop rather than move in bands, which the calculation assumes.", "The bands are r²SCAN's, corrected by a fit to HSE06's own levels at 37 k-points. Near the edges the fit misses a point that is left out of it by about 4 meV, on average.", "The bands have a gap of 4.81 eV, against a gap of 3.85 eV in r²SCAN with spin–orbit coupling. HSE06 places f bands only roughly, so these results would be unreliable if the narrow f bands of La lay near a band edge, which this calculation doesn't tell.", "Within 0.3 eV of their bottom, the conduction bands have minima at the zone-boundary point k = (0.5, 0, 0) (one valley), at the zone-boundary point k = (0, 0.5, 0.5) (one valley, 0.01 eV higher), at the zone-boundary point k = (0, 0.5, 0.5) (one valley, 0.09 eV higher), at the zone-boundary point k = (0.5, 0, 0.5) (one valley, 0.10 eV higher) and further off at other points. Here k is in the reciprocal axes of the conventional cell. Valleys with a barrier of under 15 meV between them count as one. Where two bands cross, the interpolation can make the crossing look like a valley.", "The sums count the calculated bands' states within 1.2 eV of the band edges, with BoltzTraP2's limit on the Fermi function's argument (fd._FD_XMAX) set to 60. For the second set, our script finds the mean squared velocity at each energy in bins of 0.005 meV, on up to eight randomly shifted k-meshes.", "BoltzTraP2 interpolated the bands from 549 k-points that symmetry leaves distinct, and misses further points near the edges by about 1 meV. The crystal's lattice planes lie up to 10.3 Å apart, so each k-point near a band edge was put on a line of 12 across the zone, at right angles to those planes. As a check, the sums were repeated with lines of half as many, and with a Fourier series that is smoother from one line to the next, each time with other random shifts. That changes the given tables of Seebeck coefficients and conductivities by 2% or less, with a coefficient's size taken as at least 86 μV/K and at most 500.", "The highest power factor is sought among the dopings of 10¹⁷ to 10²¹ per cm³ that give the coefficient the carriers' own sign, and leave the Fermi level within 0.5 eV of the gap. At 900 K it is still rising at one of those limits."]}, "run_times": {"this_property": ["r²SCAN+SOC single point with band energies, 6 runs (36 atoms, 24 k-points): from 53 s (bands at 7 k-points) to 2.2 min (bands at 38 k-points) on 16 vCPUs, summing to 8.7 min.", "Gaussian-process model of a hybrid's correction to the bands, 3 runs: 2 to 3 s each on 4 vCPUs (Intel Xeon), summing to 7 s.", "HSE06+SOC single point with band energies, 5 runs (36 atoms, 12 k-points, bands at 6 k-points, light settings): 6.8 to 8.4 min each on 8 vCPUs (AMD EPYC), summing to 39 min.", "r²SCAN+SOC single point with band energies, 10 runs (36 atoms, 24 k-points): from 91 s to 12 min (both of those: bands at 42 k-points) on 16 vCPUs (Intel Xeon), summing to 49 min.", "BoltzTraP2, band interpolation and Boltzmann transport, 3 runs (36 atoms, 27 bands): from 20 s (549 irreducible k-points) to 23 s (276 irreducible k-points) on 4 vCPUs (AMD EPYC), summing to 64 s.", "BoltzTraP2, band interpolation and search for valleys (36 atoms, 27 bands, 133 irreducible k-points): 3 s on 4 vCPUs (AMD EPYC).", "Together these used 21 vCPU-hours."]}}